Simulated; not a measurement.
{"formula": "V12MoSn3", "space_group": "Pmmm", "property": "a calculation that gave no result", "of": {"calculation": "magnetocrystalline anisotropy", "settings": {"functional": "r2SCAN", "self-consistent": false}}, "method": {"name": "magnetocrystalline anisotropy, for the crystal as relaxed in r²SCAN", "program": "dft"}, "caution": "The crystal's structure or ground state is in some doubt; see the notes after the results.", "structure": {"cell": {"a": 4.911, "b": 4.929, "c": 9.801}, "sites": [["V", "2i", 0.26, 0, 0], ["V", "2j", 0.2507, 0, 0.5], ["V", "2r", 0, 0.5, 0.1176], ["V", "2r", 0, 0.5, 0.3717], ["V", "4v", 0.5, 0.2592, 0.2408], ["Mo", "1f", 0.5, 0.5, 0], ["Sn", "1h", 0.5, 0.5, 0.5], ["Sn", "2q", 0, 0, 0.2489]], "relaxed_in": "r²SCAN", "starting_structure": "a calculated one from the Alexandria database"}, "ground_state": {"method": "r²SCAN", "program": "dft", "energy_above_hull_meV_per_atom": 44, "magnetic_order": "antiferromagnetic"}, "notes_on_the_results": {"notes": ["The anisotropy is not settled, since the spins' response to spin–orbit coupling comes out unstable. An unstable response may be the method's fault, or the calculated collinear order may be no minimum.", "The remaining notes are on the crystal's structure and ground state.", "DFT often gives a metal weak moments that the real one lacks, so this one's may not be real.", "In its magnetic order, a distortion strains the crystal by up to 0.3% and shifts atoms by up to 0.02 Å, which is averaged out in the structure that is given."]}, "run_times": {"this_calculation": ["r²SCAN single point with force-theorem magnetic anisotropy, stopped by an error, 3 runs (16 atoms, 160 k-points, spin-polarised): 5.5 to 12 min each on 16 vCPUs (Intel Xeon), summing to 25 min."]}}